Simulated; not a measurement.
{"formula": "CsSrF3", "space_group": "R-3c", "property": "effective masses", "method": {"name": "r²SCAN without spin–orbit coupling or phonons, as the bare bands' conductivity masses, averaged over each edge's carriers at 300 K", "program": "The DFT code and BoltzTraP2 26.3.1", "known_error": "We have no test on bands as narrow as its holes', whose masses depend strongly on the functional, and whose real carriers often hop as small polarons, while in our tests the electrons' masses of 12 semiconductors were 8% off HSE06's."}, "notes": ["A carrier's mass is the harmonic mean over directions.", "The distance to the next band is the least at one k-point, among the states within 0.1 eV of the edge.", "The remaining notes are on the crystal's structure and ground state.", "The gap of a halide in r²SCAN is typically 25 to 35% too narrow, by our tests."], "caution": "Some of these results are doubtful; see the notes after them.", "structure": {"cell": {"a": 6.746, "c": 16.328}, "sites": [["Cs", "6a", 0, 0, 0.25], ["Sr", "6b", 0, 0, 0], ["F", "18e", 0.4559, 0, 0.25]], "relaxed_in": "r²SCAN", "starting_structure": "a calculated one from the Open Quantum Materials Database"}, "values": {"electron_mass_mₑ": 0.47, "electron_masses_by_direction_mₑ": {"in the ab plane": 0.48, "along c": 0.46}, "electron_density_of_states_mass_mₑ": 0.47, "effective_density_of_conduction_states_at_300_K_per_cm3": 8.1e+18, "conduction_bottom_at": "Γ", "distance_to_the_next_conduction_band_eV": 1.28, "hole_mass_mₑ": 6.8, "hole_masses_by_direction_mₑ": {"in the ab plane": 6.7, "along c": 6.9}, "hole_density_of_states_mass_mₑ": 36, "effective_density_of_valence_states_at_300_K_per_cm3": 5.5e+21, "valence_top_at": "Γ", "distance_to_the_next_valence_band_eV": 0.0}, "ground_state": {"method": "r²SCAN", "program": "dft", "energy_above_hull_meV_per_atom": 15, "magnetic_order": "none"}, "notes_on_the_results": {"notes": ["A check of the slopes at some points suggests that the interpolation makes the holes about 8% too heavy."]}, "run_times": {"this_property": ["r²SCAN single point with band energies, 3 runs (10 atoms, 50 k-points): from 7 s (bands at 1 k-point) to 13 s (bands at 53 k-points) on 4 vCPUs (Intel Xeon), summing to 29 s.", "r²SCAN single point with band energies, 4 runs (10 atoms, 50 k-points): from 8 s (bands at 189 k-points) to 25 s (bands at 320 k-points) on 16 vCPUs (Intel Xeon), summing to 67 s.", "BoltzTraP2, band interpolation and Boltzmann transport (10 atoms, 14 bands, 507 irreducible k-points): 23 s on 4 vCPUs (AMD EPYC).", "Together these used 21 vCPU-minutes."]}}